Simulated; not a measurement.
{"formula": "SrMgZn2Ga2", "space_group": "P-3m1", "property": "electric field gradients and quadrupole couplings", "method": {"name": "r²SCAN", "program": "dft", "known_error": "In our tests on 74 crystals, 83 quadrupole couplings of various elements lay typically 10% from the measured ones, and within 25% four times in five, though small ones can be far off."}, "notes": ["The gradients are for atoms at rest. Vzz is the tensor's principal value of largest size. A coupling is the size of eQVzz/h, for the isotope's tabulated quadrupole moment Q (Stone, IAEA, INDC(NDS)-0833, 2021)."], "caution": "Some of these results are doubtful; see the notes after them.", "values": {"sites": {"Sr": {"Vzz_1e21_V_per_m2": -0.7, "asymmetry": 0.0, "isotope": "87Sr", "quadrupole_coupling_size_MHz": 5.17, "highest_NQR_line_MHz": 0.862}, "Mg": {"Vzz_1e21_V_per_m2": 0.1, "asymmetry": 0.0, "isotope": "25Mg", "quadrupole_coupling_size_MHz": 0.498, "highest_NQR_line_MHz": 0.149}, "Zn": {"Vzz_1e21_V_per_m2": 5.26, "asymmetry": 0.0, "isotope": "67Zn", "quadrupole_coupling_size_MHz": 15.5, "highest_NQR_line_MHz": 4.65}, "Ga": {"Vzz_1e21_V_per_m2": 7.95, "asymmetry": 0.0, "Vzz_axis": "along c", "isotope": "69Ga", "quadrupole_coupling_size_MHz": 32.9, "highest_NQR_line_MHz": 16.4}}}, "structure": {"cell": {"a": 4.373, "c": 7.471}, "sites": [["Sr", "1a", 0, 0, 0], ["Mg", "1b", 0, 0, 0.5], ["Zn", "2d", "1/3", "2/3", 0.3078], ["Ga", "2d", "1/3", "2/3", 0.7092]], "relaxed_in": "r²SCAN", "starting_structure": "a calculated one from the Alexandria database"}, "ground_state": {"method": "r²SCAN", "program": "dft", "energy_above_hull_meV_per_atom": 41, "magnetic_order": "none"}, "notes_on_the_results": {"notes": ["By Löwdin's projections, Ga's p orbital along the axis of Vzz holds 0.95 electrons, and the two across it 1.12 each on average. These counts move charge from anions to cations, so they compare only between sites with like neighbours, and to about 0.03 electron. In our tests an imbalance of under 0.2 electron followed the gradient poorly.", "At Sr, Mg and Zn, a coarser mesh of k-points may change the gradient by up to a quarter, or by 0.04 × 10²¹ V/m² where it is small."]}, "run_times": {"this_property": ["r²SCAN single point with electric field gradients (6 atoms, 3,600 k-points): 13 s on 16 vCPUs (AMD EPYC).", "r²SCAN single point with electric field gradients (6 atoms, 1,944 k-points): 27 s on 4 vCPUs (AMD EPYC).", "r²SCAN single point (6 atoms, 847 k-points): 17 s on 4 vCPUs (AMD EPYC).", "Together these used 6.4 vCPU-minutes."]}}